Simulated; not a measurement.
{"formula": "CeTh3Bi4", "space_group": "Cmmm", "property": "orbital make-up of the electronic states", "method": {"name": "r²SCAN+rVV10, with Löwdin's projections of the states", "program": "our DFT code", "known_error": "In our tests on 61 crystals, our DFT code and VASP agreed within 0.05 eV on a centre and 1 point on a share nine times in ten, but another choice of orbitals often changes a share by 10 to 60% of itself, and typically moves a centre by 0.1 eV, or by 0.3 for an early metal's d and 0.7 for a metal's p."}, "notes": ["Our DFT code projects the states on free atoms' orbitals, made orthogonal by Löwdin's method, and our own script averages over energy, so counts and shares are approximate.", "The values leave out spin–orbit coupling.", "The remaining notes are on the crystal's structure and ground state.", "r²SCAN leaves the 4f electron of trivalent Ce at the Fermi level, which can make an insulator a metal. A partly filled 4f shell has several states in r²SCAN, and a calculation can end in one that is up to 0.1 eV per atom above the lowest.", "r²SCAN+rVV10 can give a metal moments that are too large, or that the real one lacks, and can choose the wrong order."], "caution": "The crystal's structure or ground state is in some doubt; see the notes after the results.", "structure": {"cell": {"a": 9.172, "b": 12.953, "c": 4.581}, "sites": [["Ce", "2a", 0, 0, 0], ["Th", "2b", 0.5, 0, 0], ["Th", "4f", 0.25, 0.25, 0.5], ["Bi", "4h", 0.2511, 0, 0.5], ["Bi", "4i", 0, 0.2501, 0]], "relaxed_in": "r²SCAN+rVV10", "starting_structure": "a calculated one from the Open Quantum Materials Database"}, "values": {"filled_shells": null, "shares_at_the_fermi_level_percent": null}, "ground_state": {"method": "r²SCAN+rVV10", "program": "our DFT code", "energy_above_hull_meV_per_atom": 8, "magnetic_order": "ferromagnetic", "kind_of_order_is_decided_in_this_method": false}, "notes_on_the_results": {"notes": ["A run for this analysis departs from the ground state's: a moment differs by 2.33 μB. So one of the two isn't converged, or they are in different states. For that reason its figures, which follow, don't count as the crystal's values. Filled states per atom, of the shells that this analysis covers, with their centre, and in brackets their mean energies around the 10% and the 90% mark: Ce 5d, 2.0 electrons at −2.62 eV (−7.94 to −0.53); Ce 4f, 1.2 electrons at −0.59 eV (−1.48 to −0.29); Th 6d, 2.7 electrons at −2.66 eV (−7.74 to −0.43); Th 5f, 0.5 electrons at −1.68 eV (−4.25 to −0.15); Bi 6s, 1.5 electrons at −11.27 eV (−11.62 to −10.80); Bi 6p, 3.6 electrons at −2.88 eV (−4.17 to −1.92). Energies are from the Fermi level, and states are counted down to −12 eV, or −17 for Ce 5d, Th 6d, Bi 6s and Bi 6p. A shell may have gaps between its marks, and a little weight in a distant band can pull either one far out. The d shells of Ce and Th are wide enough to take in part of their neighbours' states, so their counts can be too high. The f shell of Th is empty in the free atom, so what is counted in it is mixed in from other states, and depends much on the projection.", "A run for this analysis departs from the ground state's: a moment differs by 2.33 μB. So one of the two isn't converged, or they are in different states. For that reason its figures, which follow, don't count as the crystal's values. States at the Fermi level, per eV and per atom of each element: Ce 5d 0.563, Ce 4f 0.645, Th 6d 0.851, Th 5f 0.427, Bi 6s 0.005 and Bi 6p 0.085. So the states there are 10% Ce 5d, 11% Ce 4f, 45% Th 6d, 23% Th 5f, 6% Bi 6p and 4% in other orbitals. The d shells of Ce and Th are wide enough to take in part of their neighbours' states, so their shares can be too high. The f shell of Th is empty in the free atom, so its share depends much on the projection. All the states, of both spins, per eV and atom: 0.706 at the Fermi level. Below it they average 0.539 over 0.3 eV and 0.346 over 1.5 eV, and above it 0.982 and 3.031. Within 1.5 eV of the Fermi level, and averaged over about 0.1 eV, that density is highest (7.31) at +1.45 eV. It is lowest (0.060) at −1.25 eV.", "The remaining notes are on the crystal's structure and ground state.", "The magnetic order is undecided, since the lowest states are too close to rank with confidence."]}, "run_times": {"this_property": ["Our DFT code, r²SCAN+rVV10 single point with density of states, 2 runs (8 atoms, 1,134-point k-mesh for the density of states, spin-polarised): 2.1 min (200 k-points) and 3.0 min (588 k-points) on 16 vCPUs."]}}